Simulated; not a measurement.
{"formula": "Bi2O2BrCl", "space_group": "P4mm", "property": "refractive index and optical absorption", "method": {"name": "r²SCAN with spin–orbit coupling, by independent particles, with the shift that would give HSE06's gap without the coupling, and without excitons, local fields or phonons", "program": "dft", "known_error": "In our tests it missed 15 measured gaps of compounds of Tl, Pb or Bi by 0.4 eV on average, mostly too low, and eight refractive indices were 4% too high."}, "notes": ["Each transition is smeared by 0.1 eV, which limits how well an onset is placed.", "Local fields would lower the index and the absorption most for light polarised perpendicular to its layers. In our tests on four layered semiconductors, that index less the one within the layers was 0.2 to 0.6 too high, so a large birefringence may be half the real one, and a small one many times too small or of the wrong sign.", "The remaining notes are on the crystal's structure and ground state.", "Without spin–orbit coupling, a wide gap in r²SCAN+rVV10 of an oxide of Bi is typically within about 10% of the measured edge of absorption.", "With spin–orbit coupling a gap in r²SCAN+rVV10 is usually too narrow, so it needn't be nearer the real one than the gap without."], "values": {"refractive_index_at_long_wavelengths": 2.47, "electronic_permittivity": 6.08, "refractive_index_at_589_nm": 2.61, "refractive_index_at_589_nm_by_polarisation": {"across c": 2.69, "along c": 2.44}, "birefringence_at_long_wavelengths": 0.215, "birefringence_at_589_nm": 0.252, "abbe_number": 14, "onset_of_direct_absorption_at_1_per_μm_eV": 3.48, "onset_above_band_gap_eV": 0.58, "onset_of_direct_absorption_at_10_per_μm_eV": 3.83, "direct_absorption_at_589_nm_per_μm": 0, "efficiency_of_an_ideal_solar_cell_0.5_μm_thick_by_direct_absorption_percent": 1.3}, "structure": {"cell": {"a": 3.902, "c": 7.766}, "sites": [["Bi", "1a", 0, 0, 0], ["Bi", "1b", 0.5, 0.5, 0.3218], ["O", "2c", 0.5, 0, 0.1616], ["Br", "1a", 0, 0, 0.5224], ["Cl", "1b", 0.5, 0.5, 0.8298]], "relaxed_in": "r²SCAN+rVV10", "starting_structure": "a calculated one from the Materials Project"}, "ground_state": {"method": "r²SCAN+rVV10", "program": "dft", "energy_above_hull_meV_per_atom": 2, "magnetic_order": "none"}, "notes_on_the_results": {"notes": ["Every transition is moved up by 0.58 eV, which without the coupling would make the least direct gap 3.67 eV, as in HSE06. The coupling narrows r²SCAN's least direct gap by 0.40 eV, to 2.69 eV, which the shift makes 3.26 eV. It narrows r²SCAN's band gap by 0.37 eV, and the same change turns the 3.28 eV in HSE06 into 2.91 eV.", "Some polarisation reaches 1 per μm at 3.42 eV, and at 3.52 eV all of them do, a spread of 0.11 eV. By axis, it is first reached at 3.52 eV across c and 3.42 eV along c.", "Up to 10 eV, the mean ε₂, smoothed by 0.1 eV, has peaks of 9.2 at 5.3 eV and 8.9 at 7.4 eV.", "Sunlight (AM1.5G) offers 2.4 mA/cm² above the band gap of 2.91 eV, of which a film 500 nm thick on a mirror, with no reflection at its front, absorbs 0.6 by direct transitions. With only the radiative loss of a perfect absorber with that gap, a film's efficiency would be 1.3%. With so indirect a gap a real film also absorbs with a phonon's help, as silicon does, and could be far more efficient.", "Without the coupling, by the same functional and shift, absorption would reach 1 per μm at 4.06 eV, which is 0.78 eV above its band gap of 3.28 eV; the spread between polarisations would be 0.21 eV; the index at 589 nm would be 2.49; the Abbe number would be 19.3; a film's efficiency would be 0.1%."]}, "run_times": {"this_property": ["r²SCAN single point, 2 runs (6 atoms): 6 s (64 k-points) and 15 s (300 k-points) on 4 vCPUs (Intel Xeon).", "r²SCAN single point with band energies, 2 runs (6 atoms, 64 k-points): 13 s (bands at 21 k-points) and 20 s (bands at 72 k-points) on 4 vCPUs (Intel Xeon).", "HSE06 single point with band energies (6 atoms, 64 k-points, bands at 1 k-point): 7 s on 16 vCPUs (AMD EPYC).", "r²SCAN+SOC single point with band energies (6 atoms, 64 k-points, with a search for the band edges over many further k-points): 5 s on 16 vCPUs (AMD EPYC).", "r²SCAN+SOC single point with independent-particle optics (6 atoms, 128 k-points, 27,648-point k-mesh for the optics, 104 bands): 8.7 min on 16 vCPUs (AMD EPYC).", "r²SCAN single point with independent-particle optics (6 atoms, 128 k-points, 27,648-point k-mesh for the optics, 52 bands): 84 s on 16 vCPUs (AMD EPYC).", "r²SCAN single point with independent-particle optics (6 atoms, 150 k-points, 75-point k-mesh for the optics, 52 bands, k·p interpolation between the k-points): 29 s on 4 vCPUs (Intel Xeon).", "Together these used 2.8 vCPU-hours."]}}